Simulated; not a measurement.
{"formula": "Nb5Ga13", "space_group": "Cmmm", "property": "relaxed structure and formation energy", "method": {"name": "r²SCAN", "program": "dft", "known_error": "On alloys and other crystals with few anions or none in our tests, it missed measured formation enthalpies by 0.05 eV per atom and volumes by 1.5% on average. Its competing phases and elements may have used one too. Put on one zero, their energies agreed within 0.13 meV per atom in nine of ten, but about one magnetic run in fifty ended in another state."}, "notes": ["A learned potential took the relaxation's first steps, and DFT finished it. No distortion of lower symmetry was looked for, except any that an order of spins or orbitals brings, so the crystal may be unstable against one.", "The hull is built from a list of measured and predicted phases of these elements, in the same method. Most of those were relaxed by a learned potential and then loosely by DFT, which in a few left the potential's cell as it was.", "In our tests the cohesive energies of 22 transition metals missed by 0.4 eV per atom on average, and a compound carries its elements' errors in proportion.", "The states at the Fermi level are averaged over about 0.1 eV.", "A label such as Nb1 counts that element's sites, in the structure's order.", "The formation energy is relative to bcc Nb and α-Ga.", "Our list of phases has no other structure of this formula, so none was compared."], "values": {"formation_energy_eV_per_atom": -0.363, "energy_above_hull_meV_per_atom": 0, "cohesive_energy_eV_per_atom": 4.2, "band_gap_eV": 0.0, "states_at_fermi_level_per_eV_per_atom": 0.29, "unenhanced_sommerfeld_coefficient_mJ_per_K2_per_mol_of_atoms": 0.69, "density_g_per_cm3": 7.96, "volume_Å3_per_atom": 15.88, "magnetic_order": "none", "dimensions_of_bonding": 3, "is_polar": false, "nearest_neighbours_Å": {"Ga–Ga": 2.57, "Nb–Ga": 2.66}, "neighbours": {"Nb1 and Nb3": "12 Ga at 2.66 to 2.96 Å [cuboctahedron]", "Nb2": "10 Ga at 2.71 to 2.93 Å and 2 Nb at 3.32 Å", "Ga1 and Ga2": "4 Nb at 2.66 Å and 8 Ga at 2.83 to 2.98 Å [cuboctahedron]", "Ga3": "8 Ga (4 at 2.66, 2 at 2.85 and 2 at 3.19 Å) and 4 Nb (2 at 2.81 and 2 at 2.96 Å) [distorted cuboctahedron]", "Ga4 and Ga5": "8 Ga at 2.66 to 2.98 Å and 4 Nb at 2.86 to 2.90 Å [cuboctahedron]", "Ga6": "8 Ga (4 at 2.66, 2 at 2.83 and 2 at 3.21 Å) and 4 Nb (2 at 2.82 and 2 at 2.94 Å) [distorted cuboctahedron]", "Ga7": "6 Ga (2 at 2.57, 2 at 3.19 and 2 at 3.21 Å) and 6 Nb (4 at 2.71 and 2 at 2.93 Å) [distorted cuboctahedron]"}, "lowest_mixture_of_other_formulas": [{"formula": "NbGa3", "space_group": "I4/mmm", "share_of_atoms": 0.667, "formation_energy_eV_per_atom": -0.348, "structure_is_from": "the Materials Project"}, {"formula": "NbGa2", "space_group": "Pnma", "share_of_atoms": 0.333, "formation_energy_eV_per_atom": -0.378, "structure_is_by_analogy": true}], "energy_above_that_mixture_meV_per_atom": -5}, "measured": ["Measured at an unlisted temperature: a = 3.778 Å, b = 40.335 Å and c = 3.778 Å (Zeitschrift für Metallkunde 56, 475, 1965; COD 1522507). The relaxed volume is 0.7% smaller. In the measured cell, the relaxed fractional coordinates put every atom within 0.10 Å of its measured place. One Nb atom's 2 nearest Nb in the measured crystal lie at a mean of 3.23 Å, and in the relaxed one the same atoms lie at a mean of 3.32 Å. Either the calculation or the measurement may be at fault, since published coordinates are often much less sure than the cell.", "Measured: volume 15.99 Å³/atom (diffraction)."], "structure": {"cell": {"a": 3.767, "b": 40.385, "c": 3.757}, "sites": [["Nb", "2a", 0, 0, 0], ["Nb", "4i", 0, 0.2161, 0], ["Nb", "4j", 0, 0.392, 0.5], ["Ga", "2c", 0.5, 0, 0.5], ["Ga", "4i", 0, 0.1116, 0], ["Ga", "4i", 0, 0.3354, 0], ["Ga", "4i", 0, 0.4455, 0], ["Ga", "4j", 0, 0.0547, 0.5], ["Ga", "4j", 0, 0.164, 0.5], ["Ga", "4j", 0, 0.2717, 0.5]], "relaxed_in": "r²SCAN", "before_relaxation": {"source": "a measured one from the Crystallography Open Database", "space_group": "Cmmm", "cell": {"a": 3.778, "b": 40.335, "c": 3.778}, "sites": [["Nb", "2a", 0, 0, 0], ["Nb", "4i", 0, 0.2175, 0], ["Nb", "4j", 0, 0.3905, 0.5], ["Ga", "2c", 0.5, 0, 0.5], ["Ga", "4i", 0, 0.111, 0], ["Ga", "4i", 0, 0.334, 0], ["Ga", "4i", 0, 0.445, 0], ["Ga", "4j", 0, 0.055, 0.5], ["Ga", "4j", 0, 0.165, 0.5], ["Ga", "4j", 0, 0.274, 0.5]]}}, "notes_on_the_results": {"notes": ["The relaxed crystal is itself among the listed phases, one from the Materials Project, and the Materials Project or the COD lists a sample in its space group.", "No moments survive from a start with parallel spins."]}, "run_times": {"relaxation_and_ground_state": ["r²SCAN single point, 2 runs (18 atoms): 18 s (110 k-points, light settings) and 35 s (72 k-points, spin-polarised) on 4 vCPUs (AMD EPYC).", "r²SCAN single point, 2 runs (18 atoms): 13 s (308 k-points) and 14 s (110 k-points, spin-polarised, light settings) on 16 vCPUs (AMD EPYC).", "r²SCAN relaxation (18 atoms, 180 k-points, 5 steps): 13 s on 16 vCPUs (AMD EPYC).", "r²SCAN single point with band energies (18 atoms, 154 k-points, bands at 171 k-points): 23 s on 16 vCPUs (AMD EPYC).", "Together these used 20 vCPU-minutes."]}}